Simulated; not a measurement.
{"formula": "Sr2GeSe4", "space_group": "Ama2", "property": "orbital make-up of the electronic states", "method": {"name": "r²SCAN+rVV10, with Löwdin's projections of the states", "program": "our DFT code", "known_error": "In our tests on 61 crystals, our DFT code and VASP agreed within 0.05 eV on a centre and 1 point on a share nine times in ten, but another choice of orbitals often changes a share by 10 to 60% of itself, and typically moves a centre by 0.1 eV, or by 0.3 for an early metal's d and 0.7 for a metal's p."}, "notes": ["Our DFT code projects the states on free atoms' orbitals, made orthogonal by Löwdin's method, and our own script averages over energy, so counts and shares are approximate.", "A shell's centre is the mean energy of the middle 80% of its filled states, over all its element's atoms, and its marks are the means around their 10% and 90% points. Its count includes its share of the bonds, so a formally empty shell has one too.", "Energies are from the valence-band top, and states are counted down to −17 eV. A shell may have gaps between its marks, so its centre is a mean and needn't be a level. Weight in a distant band can pull a mark far out, and the centre too.", "The shares of the highest filled and the lowest empty state are means over any states that are degenerate with them. Those within 0.3 eV can differ, since a flatter band nearby can outweigh that state.", "The rest of the states lies in shells that aren't named, such as most elements' outer s, or in no orbital, as between the atoms. Most metals' empty p shells aren't projected on, so their neighbours' counts and shares take in part of that weight.", "The empty d shell of Sr is projected on for the shares, and not for the counts.", "The d shell of Sr is wide enough to take in part of the neighbours' states, so its weight in the filled states can be too high.", "These states are calculated without spin–orbit coupling, which would split Se 4p.", "The remaining notes are on the crystal's structure and ground state.", "The gap in r²SCAN+rVV10 is typically 20 to 30% too narrow, by our tests."], "values": {"filled_shells": {"Ge 4s": {"electrons_per_atom": 1.3, "centre_eV": -9.04, "lower_mark_eV": -13.2, "upper_mark_eV": -6.7}, "Ge 4p": {"electrons_per_atom": 2.3, "centre_eV": null, "lower_mark_eV": null, "upper_mark_eV": -2.1}, "Se 4p": {"electrons_per_atom": 4.9, "centre_eV": -1.57, "lower_mark_eV": -4.0, "upper_mark_eV": -0.3}}, "shares_within_0.3_eV_of_the_valence_band_top_percent": {"Se 4p": 90, "Sr 4d": 6, "Ge 4p": 1, "the rest": 2}, "shares_within_0.3_eV_of_the_conduction_band_bottom_percent": {"Se 4p": 41, "Ge 4s": 37, "Sr 4d": 17, "the rest": 5}, "shares_of_the_highest_filled_state_percent": {"Se 4p": 89, "Sr 4d": 9, "the rest": 2}, "shares_of_the_lowest_empty_state_percent": {"Ge 4s": 39, "Se 4p": 38, "Sr 4d": 18, "the rest": 4}}, "structure": {"cell": {"a": 10.277, "b": 10.537, "c": 7.426}, "sites": [["Sr", "4a", 0, 0, 0], ["Sr", "4b", 0.25, 0.1921, 0.4456], ["Ge", "4b", 0.25, 0.2749, 0.9635], ["Se", "4b", 0.25, 0.0763, 0.8119], ["Se", "4b", 0.25, 0.4312, 0.7342], ["Se", "8c", 0.0605, 0.2828, 0.1435]], "relaxed_in": "r²SCAN+rVV10", "starting_structure": "a measured one from the Crystallography Open Database"}, "ground_state": {"method": "r²SCAN+rVV10", "program": "our DFT code", "energy_above_hull_meV_per_atom": 0, "magnetic_order": "none"}, "notes_on_the_results": {"notes": ["Part of Ge 4p lies far down, among the s bands, which pull its lower mark down to −11.9 eV, and can pull its centre too, which comes out at −5.20 eV, so neither is given as a value."]}, "run_times": {"this_property": ["Our DFT code, r²SCAN+rVV10 single point with density of states, 2 runs (14 atoms, 48 k-points, 486-point k-mesh for the density of states): 61 to 68 s each on 16 vCPUs (AMD EPYC).", "Of these, the runs added for the analysis of the shells (methods run: r²SCAN+rVV10) used 18 vCPU-minutes.", "Of these, the runs added for the analysis of the band edges (methods run: r²SCAN+rVV10) used 16 vCPU-minutes.", "A calculation may also rest on runs that weren't added for it."]}}